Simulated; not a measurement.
{"formula": "Mg3PtAg2", "space_group": "P-3m1", "property": "relaxed structure and formation energy", "method": {"name": "r²SCAN", "program": "our DFT code", "known_error": "On alloys and other crystals with few anions or none in our tests, it missed measured formation enthalpies by 0.05 eV per atom and volumes by 1.5% on average. Its competing phases and elements may have used any of our builds. Put on one zero, their energies agreed within 0.13 meV per atom in nine of ten, but about one magnetic run in fifty ended in another state."}, "notes": ["A learned potential took the relaxation's first steps, and DFT finished it. No distortion of lower symmetry was looked for, except any that an order of spins or orbitals brings, so the crystal may be unstable against one.", "The values with spin–orbit coupling rest on a further run, with no atom moved. All the others leave it out. In our tests on six compounds, our DFT code and VASP differed by 0.01 eV per atom on average in the coupling's effect on the formation energy.", "The hull is built from a list of measured and predicted phases of these elements, in the same method. Most of those were relaxed by a learned potential and then loosely by DFT, which in a few left the potential's cell as it was.", "In our tests the cohesive energies of 22 transition metals missed by 0.4 eV per atom on average, and a compound carries its elements' errors in proportion.", "The states at the Fermi level are averaged over about 0.1 eV.", "A label such as Mg1 counts that element's sites, in the structure's order.", "The formation energy is relative to hcp Mg, fcc Pt and fcc Ag.", "Our list of phases has no other structure of this formula, so none was compared."], "structure": {"cell": {"a": 4.58, "c": 11.261}, "sites": [["Mg", "2c", 0, 0, 0.2424], ["Mg", "2d", "1/3", "2/3", 0.0828], ["Mg", "2d", "1/3", "2/3", 0.5911], ["Pt", "2d", "1/3", "2/3", 0.8354], ["Ag", "1a", 0, 0, 0], ["Ag", "1b", 0, 0, 0.5], ["Ag", "2d", "1/3", "2/3", 0.3335]], "relaxed_in": "r²SCAN", "before_relaxation": {"source": "a calculated one from the Alexandria database", "space_group": "P-3m1", "cell": {"a": 4.622, "c": 11.338}, "sites": [["Mg", "2c", 0, 0, 0.2424], ["Mg", "2d", "1/3", "2/3", 0.0831], ["Mg", "2d", "1/3", "2/3", 0.5908], ["Pt", "2d", "1/3", "2/3", 0.8348], ["Ag", "1a", 0, 0, 0], ["Ag", "1b", 0, 0, 0.5], ["Ag", "2d", "1/3", "2/3", 0.3325]]}}, "values": {"formation_energy_eV_per_atom": -0.454, "energy_above_hull_meV_per_atom": 5, "cohesive_energy_eV_per_atom": 3.21, "band_gap_eV": 0.0, "states_at_fermi_level_per_eV_per_atom": 0.3, "unenhanced_sommerfeld_coefficient_mJ_per_K2_per_mol_of_atoms": 0.71, "density_g_per_cm3": 7.85, "volume_Å3_per_atom": 17.05, "magnetic_order": "none", "formation_energy_with_spin_orbit_eV_per_atom": -0.439, "band_gap_with_spin_orbit_eV": 0.0, "states_at_fermi_level_with_spin_orbit_per_eV_per_atom": 0.31, "dimensions_of_bonding": 3, "is_polar": false, "nearest_neighbours_Å": {"Mg–Ag": 2.73, "Mg–Pt": 2.75}, "neighbours": {"Mg1": "5 Ag (1 at 2.73, 3 at 2.84 and 1 at 2.90 Å), 3 Pt at 2.79 Å and 6 Mg (3 at 3.20 and 3 at 3.24 Å)", "Mg2": "4 Pt (1 at 2.79 and 3 at 2.80 Å), 4 Ag (3 at 2.80 and 1 at 2.82 Å) and 6 Mg (3 at 3.20 and 3 at 3.24 Å)", "Mg3": "1 Pt at 2.75 Å, 7 Ag (3 at 2.78, 3 at 2.84 and 1 at 2.90 Å) and 3 Mg at 3.24 Å", "Pt": "8 Mg (1 at 2.75, 4 at 2.79 and 3 at 2.80 Å) and 6 Ag (3 at 3.23 and 3 at 3.26 Å)", "Ag1": "8 Mg (2 at 2.73 and 6 at 2.80 Å) and 6 Pt at 3.23 Å", "Ag2": "8 Mg (6 at 2.84 and 2 at 2.90 Å) and 6 Ag at 3.24 Å", "Ag3": "8 Mg at 2.78 to 2.90 Å, 3 Ag at 3.24 Å and 3 Pt at 3.26 Å"}, "lowest_mixture_of_other_formulas": [{"formula": "Mg2PtAg", "space_group": "Fm-3m", "share_of_atoms": 0.667, "formation_energy_eV_per_atom": -0.583, "structure_is_from": "the Materials Project"}, {"formula": "MgAg", "space_group": "Pm-3m", "share_of_atoms": 0.333, "formation_energy_eV_per_atom": -0.211, "structure_is_from": "the Materials Project"}], "energy_above_that_mixture_meV_per_atom": 5}, "notes_on_the_results": {"notes": ["The relaxed crystal is itself among the listed phases, one from Alexandria.", "No lower state came from starting with parallel or opposed spins."]}, "run_times": {"relaxation_and_ground_state": ["The learned potential PET-MAD, first guess at the structure, which DFT may not use (12 atoms): 10 s on 4 vCPUs (Intel Xeon).", "Our DFT code, r²SCAN single point, 8 runs (12 atoms): from 11 s (50 k-points, spin-polarised) to 27 s (243 k-points, spin-polarised, light settings) on 4 vCPUs (AMD EPYC), summing to 2.4 min.", "Our DFT code, r²SCAN single point, 4 runs (24 atoms, 128 k-points, spin-polarised, light settings): 11 to 26 s each on 16 vCPUs (AMD EPYC), summing to 74 s.", "Our DFT code, r²SCAN relaxation, 2 runs (12 atoms, 4 steps): 7 s (243 k-points) and 12 s (605 k-points) on 16 vCPUs (AMD EPYC).", "Our DFT code, r²SCAN single point with band energies (12 atoms, 243 k-points, bands at 139 k-points): 13 s on 16 vCPUs (AMD EPYC).", "Our DFT code, r²SCAN single point with density of states (12 atoms, 144 k-points, 1,152-point k-mesh for the density of states): 10 s on 16 vCPUs (AMD EPYC).", "Our DFT code, r²SCAN+SOC single point with density of states (12 atoms, 144 k-points, 1,152-point k-mesh for the density of states): 24 s on 16 vCPUs (AMD EPYC).", "Together these used 48 vCPU-minutes."]}}